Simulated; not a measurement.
{"formula": "CuGa3P2Se2", "space_group": "P-4m2", "property": "core-level shift in X-ray photoemission", "of": {"line": "P 2p", "reference": "CoP, in space group 62"}, "method": {"name": "r²SCAN without spin–orbit coupling, with a core electron taken out of one atom in a supercell of 64 atoms, and the valence electrons relaxed (ΔSCF). Our own script subtracts the reference crystal's result", "program": "VASP 6.6.1, with our DFT code and pydefect 0.10.1 for a charged supercell's images", "known_error": "In our tests on 31 lines of mostly covalent crystals with a gap and no oxygen or halogen, it missed the measured shifts by 0.3 eV on average, usually too high, and by about 0.9 in diamond, AlN and ZnS, while in ionic oxides most shifts were about 1 eV too high."}, "notes": ["The hole leaves the supercell charged. The screening part includes a correction of +0.20 eV for its periodic images, with the electrons' permittivity of 9.3 to 9.7 that our DFT code gives in r²SCAN.", "Counted from the valence band's top, as the known error's measurements of such crystals are too, a shift tells as much of that top as of the atom's charge. Counted from the Fermi level, as most spectra are, the line would lie higher by up to that top's real distance from the conduction band. The top is r²SCAN's, whose error differs between kinds of state, so a small shift between two crystals with unlike tops may be the functional's.", "A positive shift is a higher binding energy than the reference's. The initial-state part is from the level's depth in the ground state, and the screening part is positive where the hole is screened less well than in the reference. Satellites, vibrations and surfaces are left out.", "The level's depth is from the crystal's own cell, and the screening part from two runs of the supercell with the same settings, with the hole and without. There the hole's atom is a species of its own, and the others may have softer PAW files.", "The reference was calculated at its measured structure.", "The remaining notes are on the crystal's structure and ground state.", "r²SCAN puts Cu's and Ag's filled d levels too high, so such a compound's gap is typically 0.6 to 1.1 eV too narrow, and can close."], "structure": {"cell": {"a": 3.884, "c": 11.143}, "sites": [["Cu", "1a", 0, 0, 0], ["Ga", "1d", 0, 0, 0.5], ["Ga", "2f", 0.5, 0.5, 0.2578], ["P", "2g", 0, 0.5, 0.3783], ["Se", "2g", 0, 0.5, 0.8745]], "relaxed_in": "r²SCAN", "starting_structure": "a calculated one, made by putting other elements into a structure from the Materials Project or the Crystallography Open Database and relaxing it with the learned potential PET-OMat"}, "values": {"binding_energy_from_the_valence_band_top_eV": 128.81, "binding_energy_shift_eV": -0.69, "initial_state_part_eV": -1.14, "screening_part_eV": 0.46, "counted_from": "the valence band's top", "reference_counted_from": "the Fermi level"}, "ground_state": {"method": "r²SCAN", "program": "our DFT code", "energy_above_hull_meV_per_atom": 8, "magnetic_order": "none"}, "run_times": {"this_property": ["Our DFT code, r²SCAN DFPT permittivity and Born charges with their ground state (8 atoms, 196 k-points, further k-points of its own for the field's response): 40 s on 16 vCPUs (AMD EPYC).", "pydefect, image-charge correction: 2 s on 4 vCPUs (Intel Xeon).", "Its runs, timed or not, include those on its reference."]}}